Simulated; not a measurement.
{"formula": "Na2Ta4O11", "space_group": "R-3c", "property": "relaxed structure and ground state", "method": {"name": "SCAN", "program": "VASP 6.6.1", "in_general": "The crystal is relaxed with density functional theory in VASP, a plane-wave PAW code, using SCAN, a meta-GGA functional, with spin. DFT starts from a learned potential's guess (PET-MAD or PET-OMat) where that lies near the starting structure, and from the starting structure too where the guess goes far. A few collinear magnetic orders are tried wherever a moment survives, and the relaxation keeps the starting symmetry unless such an order lowers it. All this is at 0 K, for perfectly ordered crystals, without zero-point energy, spin–orbit coupling, a Hubbard U or long-range dispersion forces. VASP gives the energies, forces and stresses, and our own optimiser moves the atoms and the cell, with the stress corrected for the finite cutoff."}, "values": {"volume_Å3_per_atom": 11.91, "density_g_per_cm3": 7.76, "formation_energy_eV_per_atom": -2.969, "band_gap_eV": 3.97, "least_direct_gap_eV": 4.1, "magnetic_order": "none"}, "structure": {"cell": {"a": 6.194, "c": 36.555}, "sites": [["Na", "12c", 0, 0, 0.165], ["Ta", "6b", 0, 0, 0], ["Ta", "18e", 0.3625, 0, 0.25], ["O", "12c", 0, 0, 0.0939], ["O", "18e", 0.753, 0, 0.25], ["O", "36f", 0.0325, 0.2777, 0.5307]], "relaxed_in": "SCAN", "starting_structure": "a measured one from the Crystallography Open Database", "before_relaxation": {"space_group": "R-3c", "cell": {"a": 6.198, "c": 36.56}, "sites": [["Na", "12c", 0, 0, 0.1676], ["Ta", "6b", 0, 0, 0], ["Ta", "18e", 0.3661, 0, 0.25], ["O", "12c", 0, 0, 0.0939], ["O", "18e", 0.75, 0, 0.25], ["O", "36f", 0.0327, 0.2723, 0.5309]]}}, "measured": ["Measured at 293 K: a = 6.198 Å and c = 36.560 Å (Revue de Chimie Minerale 22, 817, 1985; COD 1518102). The relaxed volume is 0.1% smaller. In the measured cell, the relaxed fractional coordinates put every atom within 0.10 Å of its measured place."], "notes_on_the_results": {"notes": ["Relaxed Na₂Ta₄O₁₁: space group R-3c, 34 atoms in the primitive cell, 11.91 Å³ per atom, 7.76 g/cm³", "Neighbours: Na has 7 O (3 at 2.43, 1 at 2.60 and 3 at 2.73 Å). Ta1 has 6 O at 1.98 Å [TaO₆ octahedron]. Ta2 has 7 O (6 at 1.96 to 2.02 and 1 at 2.42 Å) [TaO₇ pentagonal bipyramid]. O1 has 3 Ta at 2.02 Å and 1 Na at 2.60 Å. O2 has 3 Ta (2 at 1.99 and 1 at 2.42 Å, the nearest two 156° apart). O3 has 2 Ta at 1.96 and 1.98 Å (135° apart) and 2 Na at 2.43 and 2.73 Å. The shortest Ta–Ta distance is 3.43 Å, Na–Ta 3.58 Å and Na–Na 3.58 Å.", "Formation energy: −2.969 eV per atom, from bcc Na (space group Im-3m), bcc Ta (space group Im-3m) and O₂ molecules.", "Magnetism: no moments survive from a start with parallel spins.", "Band gap (SCAN): 3.97 eV, indirect, from Γ to the zone-boundary point k = (0, 0.5, 1). The least direct gap is 4.10 eV, at the zone-boundary point k = (0, 0.5, 1). Here k is in the reciprocal axes of the conventional cell."]}, "run_times": {"this_calculation": ["The learned potential PET-MAD, first guess at the structure, which DFT may not use (34 atoms): 15 s on 4 vCPUs (AMD EPYC).", "VASP, SCAN single point (34 atoms, 16 k-points, spin-polarised, light settings): 58 min on 4 vCPUs (Intel Xeon).", "VASP, SCAN single point (34 atoms, 50 k-points): 6.0 min on 16 vCPUs (AMD EPYC).", "The learned potential PET-OMat, finite-difference Hessian to precondition DFT's relaxation (34 atoms): 10 s on 4 vCPUs (Intel Xeon).", "VASP, SCAN relaxation (34 atoms, 16 k-points, 3 steps): 11 min on 16 vCPUs (AMD EPYC).", "VASP, SCAN single point with band energies (34 atoms, 32 k-points, bands at 61 k-points): 22 min on 16 vCPUs (AMD EPYC).", "Together these used 14 vCPU-hours."]}}